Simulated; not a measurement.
{"formula": "ZnAs", "space_group": "Pbca", "property": "relaxed structure and ground state", "method": {"name": "vdW-DF2", "program": "VASP 6.6.1", "in_general": "The crystal is relaxed with density functional theory in VASP, a plane-wave PAW code, using vdW-DF2, a nonlocal van der Waals functional, with spin. DFT starts from a learned potential's guess (PET-MAD or PET-OMat) where that lies near the starting structure, and from the starting structure too where the guess goes far. A few collinear magnetic orders are tried wherever a moment survives, and the relaxation keeps the starting symmetry unless such an order lowers it. All this is at 0 K, for perfectly ordered crystals, without zero-point energy, spin–orbit coupling or a Hubbard U. VASP gives the energies, forces and stresses, and our own optimiser moves the atoms and the cell, with the stress corrected for the finite cutoff."}, "values": {"volume_Å3_per_atom": 23.62, "density_g_per_cm3": 4.93, "formation_energy_eV_per_atom": -0.162, "band_gap_eV": 0.18, "least_direct_gap_eV": 0.51, "magnetic_order": "none"}, "structure": {"cell": {"a": 7.206, "b": 7.252, "c": 7.231}, "sites": [["Zn", "8c", 0.1269, 0.1281, 0.1275], ["As", "8c", 0.1015, 0.6006, 0.8982]], "relaxed_in": "vdW-DF2", "starting_structure": "a measured one from the Crystallography Open Database", "before_relaxation": {"space_group": "Pbca", "cell": {"a": 5.673, "b": 7.275, "c": 7.557}, "sites": [["Zn", "8c", 0.0414, 0.1202, 0.1355], ["As", "8c", 0.1382, 0.5727, 0.8992]]}}, "measured": ["Measured at 300 K: a = 5.673 Å, b = 7.275 Å and c = 7.557 Å (Fischer et al., Inorganic Chemistry, 2014; COD 4340532). The relaxed volume is 21.2% larger. In the measured cell, the relaxed fractional coordinates put the farthest atom 0.49 Å from its measured place. One Zn atom's nearest Zn in the measured crystal lies at 2.73 Å, and in the relaxed one those two lie 3.19 Å apart. One Zn atom's 4 nearest As in the measured crystal lie at a mean of 2.56 Å, and in the relaxed one the same atoms lie at a mean of 2.96 Å. Either the calculation or the measurement may be at fault, since published coordinates are often much less sure than the cell."], "notes_on_the_results": {"notes": ["Relaxed ZnAs: space group Pbca, which is within 0.1 Å of space group Pa-3, 16 atoms in the primitive cell, 23.62 Å³ per atom, 4.93 g/cm³", "Neighbours: Zn has 3 As at 2.57 Å and 1 Zn at 3.19 Å [ZnAs₃ trigonal plane]. As has 1 As at 2.54 Å and 3 Zn at 2.57 Å.", "DFT ends in this structure from a learned potential's guess, which lay near the starting structure.", "Formation energy: −0.162 eV per atom, from hcp Zn (space group P6_3/mmc) and grey As (space group R-3m).", "Magnetism: no moments survive from a start with parallel spins.", "Band gap (vdW-DF2): 0.18 eV, indirect, from a point near k = (0, 0.28, 0) to a point near k = (0.21, 0.21, 0.21). At their nearest, the two edges' k-points lie 0.27 Å⁻¹ apart. The least direct gap is 0.51 eV, at a point near k = (0.2, 0.2, 0.22). Here k is in the reciprocal axes of the conventional cell."]}, "run_times": {"this_calculation": ["VASP, vdW-DF2 single point, 2 runs (16 atoms): 87 s (16 k-points, spin-polarised, light settings) and 2.6 min (64 k-points) on 32 vCPUs (AMD EPYC).", "The learned potential PET-OMat, finite-difference Hessian to precondition DFT's relaxation, 3 runs (16 atoms): 9 to 10 s each on 4 vCPUs (AMD EPYC), summing to 29 s.", "VASP, vdW-DF2 relaxation, 3 runs (16 atoms): from 4.0 min (36 k-points, 4 steps) to 15 min (36 k-points, 17 steps) on 32 vCPUs, summing to 24 min.", "VASP, vdW-DF2 single point with band energies (16 atoms, 54 k-points, bands at 229 k-points): 10 min on 32 vCPUs (AMD EPYC).", "Together these used 20 vCPU-hours."]}}